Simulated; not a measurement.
{"formula": "ScCu3", "space_group": "Pm-3n", "property": "Bader charges", "method": {"name": "r²SCAN, with Bader's analysis of the density", "program": "our DFT code", "known_error": "In our tests on over 100 crystals, our DFT code's and VASP's mean charges of an element differed by 0.01 e in the median, and by about 0.3 e at most, in perchlorates, where our DFT code's match a calculation with all the electrons."}, "notes": ["A Bader charge is not an oxidation state: in a salt it's usually smaller, and in an alloy it also counts how the atoms share the space.", "Our own script averages the atoms' charges, and gives any maximum of the density on a bond between two like atoms of a non-metal or metalloid to those atoms.", "Electrons between the atoms, as in an electride, count as an atom's unless the density has a maximum there."], "structure": {"cell": {"a": 4.801}, "sites": [["Sc", "2a", 0, 0, 0], ["Cu", "6c", 0.25, 0, 0.5]], "relaxed_in": "r²SCAN", "starting_structure": "a calculated one from the Alexandria database"}, "values": {"mean_charges_e": {"Sc": 1.52, "Cu": -0.51}, "mean_basin_volumes_Å3": {"Sc": 10.1, "Cu": 15.1}}, "ground_state": {"method": "r²SCAN", "program": "our DFT code", "energy_above_hull_meV_per_atom": 32, "magnetic_order": "none"}, "run_times": {"this_property": ["Our DFT code, r²SCAN single point with Bader charges (8 atoms, 864 k-points): 14 s on 4 vCPUs (Intel Xeon)."]}}